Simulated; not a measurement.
{"title": "Cl• breaking the Si–O back bond of (*O)₂SiF₂, from the Si side, on amorphous SiO₂ with 4.1 F per nm², at site 2", "sort": "a radical's attack on a back bond", "process": "chemical etching, by neutral molecules or atoms in a vacuum, with no ions, light or solvent", "equation": "(*O)₂SiF₂ + Cl(g) → (*O)SiClF₂ + *O•", "notation": "A star marks an atom that is bound to the rest of the solid, a dot a dangling bond, and (g) one molecule or atom in the gas.", "surface": "amorphous SiO₂ with 4.1 F per nm². The values are those of this slab's site 2 alone, and a glass's other sites can differ widely, even with the same formula.", "molecules": ["Cl, chlorine atom"], "series": [{"series": "A radical breaks one of a surface atom's bonds (the surface: amorphous SiO₂ with 4.1 F per nm²; the site: 2; the bond: to *O (a back bond); the atom's end groups: F₂; the atom's bonds to the solid: 2; the atom that the radical attacks: the reacting one)", "what_changes": "the etchant", "here": "Cl"}, {"series": "A radical breaks one of a surface atom's bonds (the etchant: Cl; the atom's end groups: F₂; the atom's bonds to the solid: 2; the atom that the radical attacks: the reacting one; the kind of bond: one to the solid)", "what_changes": "the surface and its site", "here": "amorphous SiO₂ with 4.1 F per nm²; site 2; (*O)₂SiF₂; bond to *O (a back bond)"}, {"series": "A radical breaks one of a surface atom's bonds (the etchant: Cl; the surface: amorphous SiO₂ with 4.1 F per nm²; the site: 2; the atom's end groups at first: F₂; the atom that the radical attacks: the reacting one; the kind of bond: one to the solid; the earlier steps' gas: HF)", "what_changes": "the number of earlier steps on that atom", "here": "0, (*O)₂SiF₂, bond to *O (a back bond)"}], "method": {"slab": "The slab was cut from a glass that the learned potential PET-MAD-S 1.6 quenched from the melt, and that r²SCAN+rVV10 relaxed to zero stress. Its lower part is held, and the cut bonds there are capped with H or OH. That potential chose which silanols to condense, and annealed the top, and r²SCAN+rVV10 then chose among several forms. F took the place of every silanol's OH, and one Si bears two. For this record DFT relaxed all but the 34 held atoms of the slab's 95 (Si₂₉H₆O₅₄F₆), in a periodic cell of 12.05 by 12.04 Å at 91° (1.45 nm²) that is 25 Å high.", "dft": "Plane-wave PAW DFT, with a cutoff of 570 eV (around which the plane waves fade out), the Γ point alone, Gaussian smearing of 0.01 eV and a dipole correction. Each gas is one molecule in a box, at the same cutoff. Structures were converged on r²SCAN+rVV10's own forces, to 0.03 eV/Å unless a doubt says otherwise, by our optimiser, in which a learned potential only chooses the next point. Each energy is then a single point with a search for lower electronic states, magnetic ones included. The values in HSE06-D3(BJ), rev-vdW-DF2 and RPBE are such single points on r²SCAN+rVV10's structures, and not those methods' own minima or saddles. RPBE has no dispersion term, so can put a state that dispersion binds, as it does a large adsorbed molecule, far too high.", "search": "Paths were searched with the potential PET-MAD (PET-MAD-S 1.6, learned from r²SCAN without spin), with D3(BJ) added. From 2 choices of reacting atoms it relaxed 96 poses with the bonds half made, tried to climb from 3 of them to saddles, and drove the bonds from 10 other starts, and found 10 paths, repeats included. 2 of the lowest paths were then tried in DFT. The record gives one that runs downhill from the gas if there is one, and otherwise the lowest, preferring those without side reactions. Each saddle has a negative curvature in DFT, and was followed down on both sides. A lower path, or another reaction altogether, may exist. Any barrier between the gas and the path's start wasn't searched for in DFT. Beside those counts, a second search from 23 new starts, with another learned potential, offered DFT two further paths. The path that is given came from it. Paths that begin after some other reaction were refused. The lowest product was also sought by a second search, from new starts. Products with no other broken bond were also sought from every side of the bond. In a further try DFT led the etchant to the bond along 5 open lines, which PET-MAD had helped to choose. On a line, one of the etchant's atoms was held near points 0.2 Å apart while the rest relaxed roughly, and was then let go. Saddles were sought freely from the humps of any line that ended as asked. Of 5 starts, none gave the step's new bonds with no other change, and none took the etchant to another atom or bond.", "clusters": "A value “on a cluster” is the slab's in HSE06-D3(BJ), plus the named method's less HSE06-D3(BJ)'s on H4ClF2O2Si2, which is cut from each structure around the reacting atoms, with H on its 4 cut bonds. A gas is its own cluster. Those runs are the DFT code's, all-electron and scalar-relativistic, with the functionals in x2c-TZVPPall with added diffuse functions, and with no counterpoise correction. CCSD(T) is on restricted Hartree–Fock orbitals, with a frozen core and frozen natural orbitals, in x2c-TZVPPall, and MP2 adds the step to x2c-QZVPPall with diffuse functions, without extrapolating. Whatever the cluster leaves out, such as most of a molecule's binding by dispersion, stays the hybrid's. As a test of the cut, the change from r²SCAN+rVV10 to HSE06-D3(BJ) in the barrier differs by 0.04 eV between cluster and slab, or 3% of that value. The lowest product has a cluster of its own, around its reacting atoms and any other changed bonds, which is cut from the surface before the step too. No test of that cut is given.", "zero_point_terms": "They are harmonic, from the vibrations of 7 atoms at and around the reacting bonds, with all the others held.", "warnings": "The optimiser's points go through the program's interface for dynamics, which can warn of a trajectory's energy whenever the search jumps to an unrelated structure. A real change of electronic state at a given structure shows against its single point, and is then listed as a doubt."}, "known_errors": ["For five abstractions of H from silanes and germane by H or Br atoms in the gas, whose measured activation energies are 0.03 to 0.22 eV, r²SCAN+rVV10 and HSE06-D3(BJ) gave no barrier, and CCSD(T) on r²SCAN+rVV10's paths was 67% too low, so all missed our mark. The highest step of one atom's removal didn't predict the measured activation energies of eight whole etches of Si and SiO₂, and missed our mark. Three of those, all by halogens or their atoms, had a stage for which no path to a stable product was found, and the other five were off by 0.8 eV on average (about 80%).", "In a random 44 steps with a whole barrier, a harder search from another seed moved that by a mean 0.04 eV (3%), and lowered no highest saddle by over 0.05 eV, but in two it found only a barrier 0.3 or 0.5 eV (5 or 48%) higher. Of eight with a partial or stray path, it lowered one by 1.05 eV (75% of those barriers' mean). Of 11 with no barrier, it gave a saddle in one. ", "Energies are electronic ones, extrapolated to no smearing, with no zero-point, thermal or entropy terms and no spin–orbit coupling. They hold for this slab and coverage, and the slab's size wasn't varied for this case.", "A radical's barrier depends on the side from which it comes, and even a harder search can miss the best side. "], "doubts": ["Semilocal DFT spreads an unpaired electron too widely, which usually lowers a radical's barriers, and can remove them.", "Spin–orbit coupling is left out. It lowers a free halogen atom more than a bound one, so energies from the gas are too low, slightly for Cl and most for I.", "Some of these results are doubtful; see the notes after them."], "reacting_bonds": {"mechanism_searched": "The radical binds to the reacting Si atom, and the bond parts. An attack on the bond's other atom is another step.", "site_and_mechanism": "directly", "bonds_to_form": ["Si72–Cl96"], "bonds_to_break": ["Si72–O60"]}, "outcome": "One saddle was found on the path.", "values": [{"quantity": "barrier", "definition": "The energy of the saddle less that of the adsorbed complex. The path itself starts 0.09 eV above the latter, and no barrier between those two was calculated.", "eV": {"r²SCAN+rVV10": 1.63, "CCSD(T) on a cluster": 2.23, "HSE06-D3(BJ)": 1.82, "rev-vdW-DF2": 1.51, "RPBE": 1.41, "ωB97M-V on a cluster": 1.94}, "agreement": "The slab's 3 methods with dispersion span 0.31 eV, or 19% of r²SCAN+rVV10's value.", "zero_point_term_to_add_eV": {"r²SCAN+rVV10": -0.05}}, {"quantity": "saddle's energy from the gas", "definition": "The energy of the saddle less that of the reactants apart. It's negative where the saddle lies below the gas's level.", "eV": {"r²SCAN+rVV10": 1.39, "CCSD(T) on a cluster": 2.06, "HSE06-D3(BJ)": 1.63, "rev-vdW-DF2": 1.28, "RPBE": 1.5, "ωB97M-V on a cluster": 1.76}, "agreement": "The slab's 3 methods with dispersion agree on the sign, and span 0.35 eV, or 25% of r²SCAN+rVV10's value. RPBE, without dispersion, has the same sign as r²SCAN+rVV10.", "zero_point_term_to_add_eV": {"r²SCAN+rVV10": -0.04}}, {"quantity": "reverse barrier", "definition": "The energy of the saddle less that of the path's end.", "eV": {"r²SCAN+rVV10": 0.32, "CCSD(T) on a cluster": 0.59, "HSE06-D3(BJ)": 0.45, "rev-vdW-DF2": 0.15, "RPBE": 0.43, "ωB97M-V on a cluster": 0.5}, "agreement": "The slab's 3 methods with dispersion span 0.30 eV, or 94% of r²SCAN+rVV10's value.", "zero_point_term_to_add_eV": {"r²SCAN+rVV10": -0.02}}, {"quantity": "largest rise", "definition": "Each method's own largest rise from one state to a later one, between the reactants and the products, among the states that it calculated. In r²SCAN+rVV10 it's from the adsorbed complex to the saddle.", "eV": {"r²SCAN+rVV10": 1.63, "CCSD(T) on a cluster": 2.23, "HSE06-D3(BJ)": 1.82, "rev-vdW-DF2": 1.51, "RPBE": 1.5, "ωB97M-V on a cluster": 1.94}, "agreement": "The slab's 3 methods with dispersion span 0.31 eV, or 19% of r²SCAN+rVV10's value.", "zero_point_term_to_add_eV": {"r²SCAN+rVV10": -0.05}}, {"quantity": "adsorption energy"}, {"quantity": "reaction energy", "definition": "The energy of the path's end less that of the reactants apart. It's negative where the step releases energy. The product is the minimum in which this path ends, and may not be the lowest.", "eV": {"r²SCAN+rVV10": 1.07, "CCSD(T) on a cluster": 1.48, "HSE06-D3(BJ)": 1.18, "rev-vdW-DF2": 1.13, "RPBE": 1.07, "ωB97M-V on a cluster": 1.27}, "agreement": "The slab's 3 methods with dispersion agree on the sign, and span 0.11 eV, or 10% of r²SCAN+rVV10's value. RPBE, without dispersion, has the same sign as r²SCAN+rVV10.", "zero_point_term_to_add_eV": {"r²SCAN+rVV10": -0.02}}, {"quantity": "reaction energy to the lowest product found", "definition": "The same equation's energy, to the lowest product of a separate search over sites and conformers, which a learned potential proposed and DFT relaxed. No path to that product was calculated. This case's series take this value. Its route or site: directly. In it O60 is bonded to Si46; Si72 is bonded to F93, F92, O70 and Cl96; Cl96 is bonded to Si72.", "eV": {"r²SCAN+rVV10": 0.99, "CCSD(T) on a cluster": 1.38, "HSE06-D3(BJ)": 1.06, "rev-vdW-DF2": 0.91, "RPBE": 0.91, "ωB97M-V on a cluster": 1.14}, "agreement": "The slab's 3 methods with dispersion agree on the sign, and span 0.15 eV, or 15% of r²SCAN+rVV10's value. RPBE, without dispersion, has the same sign as r²SCAN+rVV10."}], "states": {"about": "All of these are r²SCAN+rVV10's, unless a key names another method. An atom's number is its place in the cell, and a bonded neighbour is any atom within about 1.3 times the sum of the covalent radii, which at a saddle can be a mere contact. Energies count from the surface before the step, with any arriving gas far away. An imaginary wavenumber is from DFT's curvature along a direction that the optimiser's model gave, so its size is a lower limit. Atoms' moments are Hirshfeld's. A slab's gap and edges are those of the whole thin slab at its k-points, surface states and underside included, so they aren't the material's own. The dipole is the whole cell's, and is positive where its positive end is on top.", "in_order": [{"state": "the surface before the step", "is": "a minimum", "lengths_Å": {"Si72–O60": 1.6}, "bonded_neighbours_Å": {"O60": "Si72 1.60, Si46 1.61", "Si72": "F92 1.56, F93 1.58, O60 1.60, O70 1.61"}, "bader_charges_e": {"O60": -1.67, "Si72": 3.38}, "gap_eV": {"r²SCAN+rVV10": 6.5, "HSE06-D3(BJ)": 7.66}, "band_edges_from_the_vacuum_eV": {"r²SCAN+rVV10": {"highest_filled": -8.84, "lowest_empty": -2.35}, "HSE06-D3(BJ)": {"highest_filled": -9.82, "lowest_empty": -2.16}}, "dipole_e_Å": -0.89, "angles_deg": {"Si72–O60–Si46": 143}}, {"state": "the arriving gas", "is": "an atom of Cl", "bonded_neighbours_Å": {"Cl96": "none"}, "bader_charges_e": {"Cl96": 0.0}, "moments_muB": {"molecule": 1.0, "Cl96": 1.0}}, {"state": "the adsorbed complex", "is": "a minimum off the path, the lowest that was found with the gas whole, which may lie at another site", "lengths_Å": {"Cl96–O76": 2.87, "Cl96–Si67": 3.46}, "bonded_neighbours_Å": {"Si67": "O59 1.62, O76 1.62, O73 1.62, O61 1.63", "O76": "Si69 1.61, Si67 1.62", "Cl96": "none"}, "bader_charges_e": {"Si67": 3.36, "O76": -1.64, "Cl96": -0.03}, "moments_muB": {"cell": 1.0, "Cl96": 0.92}, "gap_eV": {"r²SCAN+rVV10": 1.35, "HSE06-D3(BJ)": 2.63}, "dipole_e_Å": -0.92}, {"state": "the path's start", "is": "a minimum", "energy_eV": -0.15, "lengths_Å": {"Si72–Cl96": 3.65, "Si72–O60": 1.6}}, {"state": "the saddle", "is": "a saddle", "energy_eV": 1.39, "lengths_Å": {"Si72–Cl96": 2.06, "Si72–O60": 2.14}, "angles_deg": {"O60–Si72–Cl96": 172}, "imaginary_wavenumber_per_cm": 187, "bonded_neighbours_Å": {"O60": "Si46 1.65, Si72 2.14", "Si72": "F92 1.57, F93 1.58, O70 1.65, O60 2.14, Cl96 2.06", "Cl96": "Si72 2.06"}, "bader_charges_e": {"O60": -1.02, "Si72": 3.32, "Cl96": -0.72}, "moments_muB": {"cell": 1.0, "O60": 0.69, "O70": 0.14}, "gap_eV": {"r²SCAN+rVV10": 0.84, "HSE06-D3(BJ)": 1.69}, "dipole_e_Å": -1.02}, {"state": "the path's end", "is": "a minimum", "energy_eV": 1.07, "lengths_Å": {"Si72–Cl96": 2.0, "Si72–O60": 3.02}, "bonded_neighbours_Å": {"O60": "Si46 1.65", "Si72": "F92 1.56, F93 1.58, O70 1.61, Cl96 2.00", "Cl96": "Si72 2.00"}, "bader_charges_e": {"O60": -0.86, "Si72": 3.31, "Cl96": -0.76}, "moments_muB": {"cell": -1.0, "O60": -0.87}, "gap_eV": {"r²SCAN+rVV10": 1.84, "HSE06-D3(BJ)": 3.47}, "dipole_e_Å": -0.85}]}, "structures": {"about": "Positions in Å of the reacting groups and the atoms that hold them, with the vacuum along +z. The minima and saddles are r²SCAN+rVV10's. The slab is periodic in its plane, so two bonded atoms may be printed a cell apart.", "the path's start": "Si46 7.66 7.08 11.95; O60 7.99 5.92 13.02; O70 9.70 6.72 14.92; Si72 8.53 5.66 14.50; F92 7.36 5.76 15.52; F93 9.19 4.24 14.57; Cl96 9.29 7.73 17.42", "the saddle": "Si46 7.72 7.10 11.95; O60 8.20 5.94 13.03; O70 9.54 6.81 14.71; Si72 8.39 5.71 15.14; F92 6.84 5.97 15.05; F93 8.92 4.27 14.77; Cl96 8.61 5.78 17.19", "the path's end": "Si46 7.64 7.09 11.95; O60 7.89 5.84 13.00; O70 9.87 6.49 15.31; Si72 8.87 5.32 15.81; F92 7.39 5.76 15.59; F93 9.23 4.05 14.94; Cl96 9.16 4.90 17.75"}, "notes_on_the_results": {"doubts": ["This is one patch of 1.5 nm² of one glass, whose sites differ from each other and from other patches'. It has strained small rings, and hollows about 5 Å deep. Its highest filled level lies at its back.", "DFT also followed a path whose top lies 0.32 eV lower. It was passed over for a side reaction or for its product, so there may be an easier way."]}, "run_times": ["search for the step's paths with the learned potential PET-MAD and D3(BJ) (96 atoms): 1,510 s on 16 vCPUs (AMD EPYC).", "starts for a second search with the learned potential PET-MAD and D3(BJ) (96 atoms): 242 s on 8 vCPUs (AMD EPYC).", "searches for saddles and their ends with a learned potential, and not DFT (96 atoms): 20 s on one shared H100.", "single points on a second search's paths with the learned potential PET-MAD and D3(BJ) (96 atoms): 61 s on 4 vCPUs (AMD EPYC).", "r²SCAN+rVV10 relaxation, with the learned potential PET-MAD choosing the steps, 6 runs (95 to 96 atoms): 36 to 1,076 s each on 16 vCPUs (AMD EPYC, Intel Xeon).", "r²SCAN+rVV10 single point, with a search for lower electronic states, 9 runs (95 to 96 atoms): 107 to 578 s each on 16 vCPUs (AMD EPYC 9755, Intel Xeon, Intel Xeon 6975P-C).", "r²SCAN+rVV10 relaxation of a molecule in the DFT code, with the learned potential PET-MAD choosing the steps (1 atoms): 77 s on 8 vCPUs (AMD EPYC).", "r²SCAN+rVV10 single point of a molecule in the DFT code, with a search for lower electronic states (1 atoms): 131 s on 8 vCPUs (AMD EPYC).", "r²SCAN+rVV10 search for saddles and their ends in the DFT code, with the learned potential PET-MAD choosing the steps (96 atoms): 9,331 s on 16 vCPUs (Intel Xeon).", "search for the lowest product with the learned potential PET-MAD and D3(BJ) (96 atoms): 351 s on 16 vCPUs (AMD EPYC).", "first guesses at the step's saddles with the learned potential PET-MAD and D3(BJ) (96 atoms): 294 s on 16 vCPUs (AMD EPYC).", "relaxations with a learned potential, and not DFT (96 atoms): 47 s on one shared H100.", "checks of the proposed structures with the learned potential PET-MAD and D3(BJ) (96 atoms): 25 s on 8 vCPUs (AMD EPYC).", "rev-vdW-DF2 single point of a molecule in the DFT code, with a search for lower electronic states (1 atoms): 84 s on 8 vCPUs (AMD EPYC).", "RPBE single point of a molecule in the DFT code, with a search for lower electronic states (1 atoms): 26 s on 8 vCPUs (AMD EPYC).", "HSE06-D3(BJ) single point of a molecule in the DFT code, with a search for lower electronic states (1 atoms): 34 s on 8 vCPUs (AMD EPYC).", "rev-vdW-DF2 single point, with a search for lower electronic states, 2 runs (95 to 96 atoms): 44 to 75 s each on 16 vCPUs (AMD EPYC, Intel Xeon).", "RPBE single point, with a search for lower electronic states, 2 runs (95 to 96 atoms): 19 to 53 s each on 16 vCPUs (AMD EPYC, Intel Xeon).", "HSE06-D3(BJ) single point, with a search for lower electronic states, 2 runs (95 to 96 atoms): 13 to 16 s each on one H100.", "rev-vdW-DF2 single points on 3 structures in the DFT code, with a search for lower electronic states (96 atoms): 394 s on 16 vCPUs (Intel Xeon).", "RPBE single points on 3 structures in the DFT code, with a search for lower electronic states (96 atoms): 325 s on 16 vCPUs (Intel Xeon Platinum 8259CL).", "HSE06-D3(BJ) single points on 3 structures in the DFT code, with a search for lower electronic states (96 atoms): 52 s on one H100.", "r²SCAN+rVV10 force constants by finite differences in the DFT code, 4 runs (95 to 96 atoms): 569 to 1,563 s each on 16 vCPUs (Intel Xeon).", "r²SCAN+rVV10 force constants by finite differences in the DFT code (1 atoms): 99 s on 8 vCPUs (AMD EPYC).", "search for open lines to the bond with the learned potential PET-MAD and D3(BJ) (96 atoms): 1,174 s on 16 vCPUs (AMD EPYC).", "r²SCAN+rVV10 search for a direct attack in the DFT code, with the learned potential PET-MAD choosing the steps, 5 runs (96 atoms): 987 to 3,270 s each on 16 vCPUs (AMD EPYC, Intel Xeon).", "search for an intact product with the learned potential PET-MAD and D3(BJ) (96 atoms): 958 s on 16 vCPUs (AMD EPYC).", "ωB97M-V single point, with a search for lower electronic states (96 atoms): 36 s on one H100.", "single points of a molecule or a capped cluster in HSE06-D3(BJ), ωB97M-V, r²SCAN+rVV10, in a triple-zeta basis, in the DFT code, 6 runs (1 to 11 atoms): 4 to 82 s each on 8 vCPUs (AMD EPYC, AMD EPYC 9755, Intel Xeon).", "CCSD(T) of a molecule or a capped cluster in a triple-zeta basis, with MP2 in a quadruple-zeta one, in the DFT code, 5 runs (10 to 11 atoms): 52 to 515 s each on 16 vCPUs (AMD EPYC, AMD EPYC 9755, Intel Xeon).", "CCSD(T) of a molecule or a capped cluster in a triple-zeta basis, with MP2 in a quadruple-zeta one, in the DFT code (1 atoms): 3 s on 8 vCPUs (AMD EPYC)."]}